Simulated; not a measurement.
{"formula": "BaSr3Au3", "space_group": "Cmcm", "property": "orbital make-up of the electronic states", "method": {"name": "r²SCAN, with Löwdin's projections of the states", "program": "our DFT code", "known_error": "In our tests on 61 crystals, our DFT code and VASP agreed within 0.05 eV on a centre and 1 point on a share nine times in ten, but another choice of orbitals often changes a share by 10 to 60% of itself, and typically moves a centre by 0.1 eV, or by 0.3 for an early metal's d and 0.7 for a metal's p."}, "notes": ["Our DFT code projects the states on free atoms' orbitals, made orthogonal by Löwdin's method, and our own script averages over energy, so counts and shares are approximate.", "A shell's centre is the mean energy of the middle 80% of its filled states, over all its element's atoms, and its marks are the means around their 10% and 90% points. Its count includes its share of the bonds, so a formally empty shell has one too.", "Energies are from the Fermi level, and states are counted down to −12 eV, or −17 for Ba 5p. A shell may have gaps between its marks, so its centre is a mean and needn't be a level. Weight in a distant band can pull a mark far out, and the centre too.", "Densities of states are of both spins, and are converged to about 5%, except beside narrow peaks and in dips. Those at the Fermi level are averaged over about 0.1 eV, so beside a steep edge they take in its tail.", "The empty d shells of Ba and Sr are projected on for the shares, and not for the counts.", "The d shells of Ba and Sr are wide enough to take in part of the neighbours' states, so their weight at the Fermi level can be too high.", "These states are calculated without spin–orbit coupling, which would split Au 5d and Ba 5p."], "caution": "Some of these results are doubtful; see the notes after them.", "values": {"filled_shells": {"Ba 5p": {"electrons_per_atom": 6.0, "centre_eV": -14.56, "lower_mark_eV": -14.7, "upper_mark_eV": -14.5}, "Au 5d": {"electrons_per_atom": 9.9, "centre_eV": -4.77, "lower_mark_eV": -5.0, "upper_mark_eV": -4.6}}, "states_at_the_fermi_level_per_eV_per_atom": 0.73, "mean_states_per_eV_per_atom_in_ranges_from_the_fermi_level": {"−1.5 to 0 eV": 0.47, "−0.3 to 0 eV": 0.62, "0 to 0.3 eV": 0.84, "0 to 1.5 eV": 0.9}, "shares_at_the_fermi_level_percent": {"Sr 4d": 33, "Ba 5d": 23, "Au 5d": 1, "the rest": 42}, "states_at_the_fermi_level_per_eV_per_atom_of_its_element": {"Ba 5d": 1.19, "Sr 4d": 0.57, "Au 5d": 0.023}}, "structure": {"cell": {"a": 12.882, "b": 12.805, "c": 6.353}, "sites": [["Ba", "4c", 0, 0.1289, 0.25], ["Sr", "4c", 0, 0.618, 0.25], ["Sr", "8g", 0.2437, 0.3705, 0.25], ["Au", "4c", 0, 0.376, 0.25], ["Au", "8g", 0.2488, 0.6197, 0.25]], "relaxed_in": "r²SCAN", "starting_structure": "a calculated one from the Alexandria database"}, "ground_state": {"method": "r²SCAN", "program": "our DFT code", "energy_above_hull_meV_per_atom": 74, "magnetic_order": "none"}, "notes_on_the_results": {"notes": ["Within 1.5 eV of the Fermi level the density of states, per eV and atom and averaged over about 0.1 eV, is highest (1.23) at +1.30 eV. Within 1.5 eV of the Fermi level it is lowest (0.069) at the lower end of that range.", "The rest of the states lies in shells that aren't named, such as most elements' outer s, or in no orbital, as between the atoms. At the Fermi level it is so large that the named shells are a poor description. Most metals' empty p shells aren't projected on, so their neighbours' counts and shares take in part of that weight."]}, "run_times": {"this_property": ["Our DFT code, r²SCAN single point with density of states, 2 runs (14 atoms, 96 k-points, 704-point k-mesh for the density of states): 41 to 85 s each on 16 vCPUs.", "Of these, the runs added for the analysis of the shells (methods run: r²SCAN) used 23 vCPU-minutes.", "Of these, the runs added for the analysis of the Fermi level (methods run: r²SCAN) used 11 vCPU-minutes.", "A calculation may also rest on runs that weren't added for it."]}}